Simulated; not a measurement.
{"formula": "C7H5LaO7S", "space_group": "P-1", "property": "surface energy and band edges", "of": {"face": "(1 0 0)", "termination": "H (out of 4 H), with H at 0.60 Å, O at 0.79 Å, O at 1.06 Å, O at 1.63 Å, C at 1.89 Å, 3 H (out of 4 H) at 2.25 Å and LaO at 2.78 Å beneath it as cut"}, "method": {"name": "r²SCAN+rVV10 on a slab, with HSE06 for the band edges that are marked so", "program": "dft", "known_error": "In our tests on ten faces, ionisation energies were on average 0.4 eV off in HSE06 and 0.8 in r²SCAN, and up to 1.1 and 1.7 too low (MgO), and seven faces' affinities 0.3 and 0.4 eV off on average, and up to 0.9 and 1.2; the surface energy is untested."}, "notes": ["The cut isn't flat, but goes round some atoms.", "The cut breaks 5.4 La–O (2.56 to 2.66 Å) bonds per nm², besides 5.4 H···O (1.67 to 1.85 Å) hydrogen bonds, for the two new faces together.", "The slab is bare and stoichiometric. A learned potential (PET-OMat) chose its cut and starting positions, from which r²SCAN+rVV10 relaxed it, with its middle held. A reconstruction may have been missed.", "The remaining notes are on the crystal's structure and ground state.", "The gap in r²SCAN+rVV10 is typically 20 to 30% too narrow, by our tests."], "caution": "Some of these results are doubtful; see the notes after them.", "structure": {"cell": {"a": 6.189, "b": 8.116, "c": 9.876, "alpha": 111.6, "beta": 93.8, "gamma": 93.27}, "sites": [["La", "2i", 0.2391, 0.3524, 0.044], ["H", "2i", 0.3184, 0.9284, 0.6044], ["H", "2i", 0.3267, 0.3293, 0.4507], ["H", "2i", 0.3262, 0.8132, 0.334], ["H", "2i", 0.31, 0.7901, 0.9344], ["H", "2i", 0.4067, 0.9283, 0.0837], ["C", "2i", 0.0042, 0.194, 0.4074], ["C", "2i", 0.0066, 0.6788, 0.2887], ["C", "2i", 0.1805, 0.8469, 0.533], ["C", "2i", 0.1818, 0.3562, 0.6478], ["C", "2i", 0.1835, 0.2966, 0.4967], ["C", "2i", 0.1849, 0.7834, 0.3831], ["C", "2i", 0.3836, 0.4485, 0.7389], ["O", "2i", 0.0214, 0.6112, 0.1457], ["O", "2i", 0.0732, 0.7401, 0.8303], ["O", "2i", 0.1321, 0.0453, 0.8457], ["O", "2i", 0.2359, 0.1045, 0.1839], ["O", "2i", 0.4245, 0.4255, 0.8603], ["O", "2i", 0.4378, 0.8202, 0.0058], ["O", "2i", 0.4821, 0.4598, 0.2987], ["S", "2i", 0.0097, 0.1198, 0.2184]], "relaxed_in": "r²SCAN+rVV10", "starting_structure": "a measured one from the Crystallography Open Database", "slab": {"atoms": 126, "thickness_A": 18.5, "surface_cell": {"a": 8.12, "b": 9.88, "gamma": 111.6}}}, "values": {"surface_energy_J_per_m2": 0.46, "ionisation_energy_eV": 6.4, "electron_affinity_eV": 2.98, "ionisation_energy_hse06_eV": 6.82, "electron_affinity_hse06_eV": 2.57, "gap_at_face_eV": 3.42, "tensile_surface_stress_averaged_over_directions_N_per_m": 0.4, "outer_atoms_move_out_from_slab_middle_A": {"H": -0.96}}, "ground_state": {"method": "r²SCAN+rVV10", "program": "dft", "energy_above_hull_meV_per_atom": 159, "magnetic_order": "none"}, "notes_on_the_results": {"notes": ["Relaxing forms new H–O bonds of 0.97 Å.", "It moves H atoms by up to 7.0 Å, so the values are of a face that has rearranged, and may no longer end as it was cut.", "The surface stress isn't converged with thickness: a thinner slab gives 0.0 N/m.", "Another cut of this face, which the learned potential puts about as low or lower, wasn't calculated to the end or failed a check."]}, "run_times": {"this_property": ["The learned potential PET-OMat, first guess at the structure, which DFT may not use (42 atoms): 34 s on 4 vCPUs (AMD EPYC).", "The learned potential PET-OMat, screening and relaxations of candidate slabs, 4 runs: from 4.9 min (at most 128 atoms, 1 face) to 25 min (at most 128 atoms, 14 faces) on 16 vCPUs (AMD EPYC), summing to 47 min.", "r²SCAN+rVV10 relaxation in a fixed cell, 7 runs (cell with vacuum): from 60 s (84 atoms, 4 k-points, 11 steps) to 4.0 min (126 atoms, 4 k-points, 32 steps) on 16 vCPUs (Intel Xeon), summing to 13 min.", "r²SCAN+rVV10 single point, 13 runs: from 8 s (42 atoms, 36 k-points) to 2.4 min (210 atoms, 9 k-points, cell with vacuum) on 16 vCPUs (Intel Xeon), summing to 9.6 min.", "r²SCAN+rVV10 single point with band energies, 5 runs: from 5 s (42 atoms, 18 k-points, bands at 1 k-point) to 4.9 min (210 atoms, 9 k-points, bands at 14 k-points, cell with vacuum) on 16 vCPUs (Intel Xeon), summing to 8.5 min.", "HSE06 single point with band energies (42 atoms, 18 k-points, bands at 2 k-points): 35 s on 16 vCPUs (Intel Xeon).", "HSE06 single point, 3 runs (4 k-points, cell with vacuum): from 2.0 min (84 atoms) to 3.1 min (126 atoms) on 16 vCPUs (Intel Xeon), summing to 7.7 min.", "Together these used 23 vCPU-hours.", "These runs were for 4 cuts of its faces together."]}}